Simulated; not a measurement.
{"formula": "RbNdSe2", "space_group": "R-3m", "property": "phonon spectrum", "method": {"name": "harmonic phonons by finite displacements in r²SCAN+rVV10", "program": "Our DFT code for the forces and phonopy 4.13 for the interpolation, with our own scripts for the force constants and sums", "known_error": "In our tests of r²SCAN on insulators without moments, the highest optical frequency at Γ, without any longitudinal shift, was typically 1.3% from the measured one (91 crystals) and the entropy at 298 K 1.2% (62), with nine in ten within about 6 and 4%, but one soft polar mode was 30% too low."}, "notes": ["The force constants are from frozen waves at 8 distinct wavevectors, on a superlattice that is at least 17 Å across.", "The LO–TO splitting is from Born charges and ε∞ found by perturbation theory in our DFT code with r²SCAN.", "The optical frequencies at Γ are without the shift of the longitudinal modes.", "The sums over the modes are given whether or not the crystal survives to each temperature, and leave out anharmonicity and thermal expansion.", "The sums also lack the part of the 4f electrons that are held in the core.", "An instability between the calculated wavevectors could be missed, as could a weak one to a uniform strain.", "The Debye temperature is that of a Debye spectrum with the same mean frequency, and can lie far from the usual one, which rests on the sound waves.", "The dispersion's lines are in the reciprocal axes of the conventional cell, and run from Γ up to the wave that doubles the primitive cell. A point with * is interpolated, which is least sure for the lowest branches, and can make a real mode imaginary. At ζ = 0 the longitudinal modes have their shift for that direction.", "Wavevectors q are in the reciprocal axes of the conventional cell.", "Our tests of these vibrations against measurement had no crystal with a partly filled 4f shell in the core.", "The remaining notes are on the crystal's structure and ground state.", "Nd is calculated as trivalent, with its 4f electrons held in the core, so their moment and levels are left out. Its PAW file is pslibrary's, regenerated with an added f projector that was set by agreement with VASP.", "The gap in r²SCAN+rVV10 is usually too narrow, but the 4f levels that are left out, above all Pr's and Tb's, can really lie inside a wide gap, and make the real one narrower still."], "structure": {"cell": {"a": 4.335, "c": 23.738}, "sites": [["Rb", "3a", 0, 0, 0], ["Nd", "3b", 0, 0, 0.5], ["Se", "6c", 0, 0, 0.2346]], "relaxed_in": "r²SCAN+rVV10", "starting_structure": "a measured one from the Crystallography Open Database"}, "values": {"has_imaginary_modes": false, "highest_frequency_cm-1": 199, "optical_frequencies_at_gamma_cm-1": [72, 72, 110, 121, 121, 127, 127, 158, 172], "highest_longitudinal_frequency_at_gamma_cm-1": 199, "frequencies_at_zone_boundary_cm-1": {"q = (0, 0, 3/2)": [35, 35, 58, 61, 61, 97, 120, 120, 129, 129, 170, 197], "q = (0, 1/2, 1)": [57, 57, 78, 85, 86, 119, 124, 127, 130, 140, 159, 166], "q = (1/2, 0, 1/2)": [65, 70, 71, 85, 87, 109, 125, 127, 133, 139, 160, 167]}, "dispersion_cm-1": {"(ζ, 0, 0)": {"ζ = 0": [0, 0, 0, 72, 72, 110, 121, 127, 127, 158, 172, 197], "ζ = 3/8*": [62, 64, 69, 81, 89, 106, 125, 128, 135, 140, 153, 178], "ζ = 3/4": [38, 42, 68, 74, 90, 105, 124, 126, 134, 149, 160, 175], "ζ = 9/8*": [35, 42, 55, 62, 71, 100, 121, 128, 129, 145, 167, 189], "ζ = 3/2": [57, 57, 78, 85, 86, 119, 124, 127, 130, 140, 159, 166]}, "(ζ, ζ, 0)": {"ζ = 0": [0, 0, 0, 72, 72, 110, 121, 127, 127, 158, 172, 197], "ζ = 1/6*": [44, 62, 74, 75, 89, 97, 125, 128, 138, 150, 152, 181], "ζ = 1/4": [59, 75, 75, 81, 97, 112, 124, 129, 135, 147, 150, 165], "ζ = 1/3*": [69, 75, 75, 84, 109, 109, 127, 127, 133, 151, 152, 156], "ζ = 1/2": [57, 57, 78, 85, 86, 119, 124, 127, 130, 140, 159, 166]}, "(0, 0, ζ)": {"ζ = 0": [0, 0, 0, 72, 72, 121, 121, 127, 127, 127, 158, 199], "ζ = 3/8*": [12, 12, 18, 71, 71, 121, 121, 123, 127, 127, 161, 198], "ζ = 3/4*": [23, 23, 36, 67, 67, 113, 121, 121, 128, 128, 165, 198], "ζ = 9/8*": [32, 32, 51, 63, 63, 103, 120, 120, 129, 129, 169, 197], "ζ = 3/2": [35, 35, 58, 61, 61, 97, 120, 120, 129, 129, 170, 197]}}, "density_of_states": {"bin_width_cm-1": 10, "percent_of_modes": [0, 0, 1, 2, 3, 5, 8, 12, 8, 4, 4, 3, 17, 10, 6, 8, 4, 3, 2, 1]}, "mean_frequency_cm-1": 110, "mean_frequency_by_element_cm-1": {"Rb": 81, "Nd": 106, "Se": 126}, "debye_temperature_of_the_mean_frequency_K": 211, "widest_gap_cm-1": 0, "zero_point_energy_meV_per_atom": 20.4, "vibrational_free_energy_meV_per_atom": {"50 K": 19, "100 K": 13, "200 K": -15, "298 K": -54, "600 K": -218, "1000 K": -496}, "vibrational_entropy_J_per_K_mol_atoms": {"50 K": 6.7, "100 K": 18.1, "200 K": 33.4, "298 K": 43.0, "600 K": 60.2, "1000 K": 72.9}, "isochoric_heat_capacity_J_per_K_mol_atoms": {"50 K": 12.1, "100 K": 20.1, "200 K": 23.6, "298 K": 24.3, "600 K": 24.8, "1000 K": 24.9}, "isochoric_specific_heat_at_298_K_J_per_g_K": 0.251, "mean_on_site_force_constant_N_per_m": {"Rb": 35, "Nd": 111, "Se": 79}, "rms_displacement_along_one_axis_at_298_K_Å": {"Rb": 0.13, "Nd": 0.096, "Se": 0.1}, "rms_displacement_along_one_axis_at_0_K_Å": {"Rb": 0.051, "Nd": 0.037, "Se": 0.044}, "rms_displacement_by_axis_at_298_K_Å": {"Rb": {"c": 0.116, "perpendicular to c": 0.136}, "Nd": {"c": 0.106, "perpendicular to c": 0.09}, "Se": {"c": 0.101, "perpendicular to c": 0.1}}}, "ground_state": {"method": "r²SCAN+rVV10", "program": "our DFT code", "energy_above_hull_meV_per_atom": 0, "magnetic_order_without_4f_moments": "none"}, "notes_on_the_results": {"notes": ["The zone's boundary is listed only where a wave doubles the cell. The softest mode there has 56% of its kinetic energy on Nd and 44% on Se, and moves the atoms mostly perpendicular to c. Nd moves furthest.", "The spectrum has no gap wider than 6 cm⁻¹."]}, "run_times": {"this_property": ["Our DFT code, r²SCAN+rVV10 single point, 7 runs (4 atoms, 256 k-points): 13 to 33 s each on 4 vCPUs (AMD EPYC), summing to 3.4 min.", "Our DFT code, r²SCAN+rVV10 single point, 27 runs: from 12 s (8 atoms, 128 k-points) to 43 s (16 atoms, 64 k-points) on 16 vCPUs (AMD EPYC), summing to 11 min.", "Our DFT code, r²SCAN DFPT permittivity and Born charges with their ground state (4 atoms, 108 k-points, 256-point k-mesh for the field's response in a reduced basis, 400-point k-mesh for the sum of the electric susceptibility): 2.0 min on 4 vCPUs (AMD EPYC).", "phonopy, phonon spectrum and thermal properties from given force constants (4 atoms): 2 s on 4 vCPUs (AMD EPYC).", "phonopy, phonon density of states from given force constants (4 atoms): 2 s on 4 vCPUs (AMD EPYC).", "phonopy, phonon dispersion from given force constants (4 atoms): 2 s on 4 vCPUs (AMD EPYC).", "Together these used 3.3 vCPU-hours."]}}